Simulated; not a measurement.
{"formula": "HfPd12In3", "space_group": "P4/mmm", "property": "optical response and colour of a metal", "method": {"name": "r²SCAN", "program": "dft", "known_error": "In our tests on 21 metals, its reflectance near 633 nm missed the measured one by 4 percentage points in the median, but by 19 to 28 in copper, TiN and AuAl₂, and in an earlier test by 38 in VN."}, "notes": ["The spectrum is that of independent particles, without local fields or spin–orbit coupling. The free electrons' damping isn't calculated, but taken as 0.1 eV. The transitions between bands are smeared by 0.1 eV, and their lifetimes, which would smooth peaks and dips, are left out.", "A reflectance is a flat surface's at normal incidence, and the colour is that of its mirror reflection in daylight. They and ε are means over polarisations. The film is free-standing and has that mean ε, and the sunlight is AM1.5G. The sphere is far smaller than the wavelength, and a value for a range is a mean over photon energy.", "The lowest plasmon is taken as the first energy at which ε₁ rises through zero with an ε₂ under 2, or under 5 if that zero is sharp."], "structure": {"cell": {"a": 3.989, "c": 16.036}, "sites": [["Hf", "1a", 0, 0, 0], ["Pd", "1c", 0.5, 0.5, 0], ["Pd", "1d", 0.5, 0.5, 0.5], ["Pd", "2h", 0.5, 0.5, 0.2474], ["Pd", "4i", 0, 0.5, 0.1219], ["Pd", "4i", 0, 0.5, 0.3745], ["In", "1b", 0, 0, 0.5], ["In", "2g", 0, 0, 0.2511]], "relaxed_in": "r²SCAN", "starting_structure": "a calculated one from the Alexandria database"}, "values": {"unscreened_plasma_energy_of_free_electrons_eV": 3.74, "least_unscreened_plasma_energy_over_polarisations_eV": 2.59, "polarisation_of_plasmon_and_onset": "across c", "lowest_plasmon_eV": null, "interband_onset_eV": null, "reflectance_percent": {"450 nm": 56, "550 nm": 66, "633 nm": 64, "650 nm": 63}, "permittivity_at_633_nm": {"ε1": -2.3, "ε2": 36}, "interband_ε2": {"0.5 eV": 63, "0.75 eV": 39, "1 eV": 24, "1.25 eV": 22, "1.5 eV": 28, "2 eV": 35, "3 eV": 14, "5 eV": 6.6}, "plasmonic_quality_−ε1/ε2_at_633_nm": 0.06, "colour_CIELAB": {"L*": 85, "a*": -3, "b*": 7, "C*": 8}, "sunlight_absorbed_by_an_opaque_piece_percent": 40, "daylight_through_a_10_nm_film_percent": 16, "width_of_hyperbolic_range_eV": 0.0, "absorption_of_a_small_sphere_in_water_um2_per_um3": {"400 to 700 nm": 14, "700 to 1350 nm": 4.5}, "mean_interband_ε2_from_800_to_2500_nm": 32}, "ground_state": {"method": "r²SCAN", "program": "dft", "energy_above_hull_meV_per_atom": 17, "magnetic_order": "none"}, "notes_on_the_results": {"notes": ["The free electrons' plasma energy is 3.74 eV (4.2 across c and 2.6 along c). The plasmon is given for light polarised across c, where the crystal conducts best. That polarisation's ε₁ first rises through zero at 1.05 eV, but with an ε₂ of 25 that is too damped to count as a plasmon. That polarisation has no plasmon up to 24 eV.", "Up to 8 eV, the mean ε₂ of the transitions between bands has a local peak of 37 at 1.9 eV. For light polarised across c, the ε₂ of the transitions between bands is already over 1 at 0.3 eV, the lowest energy that is looked at, so no onset is given.", "At 633 nm, depending on the polarisation, it reflects 63% across c and 65% along c, a contrast of 2 points.", "The absorption of a small sphere of it in water has no strong, clear peak between 0.5 and 5 eV, but rises to 78 μm² per μm³ by 5 eV. The sphere's plasmon needs ε₁ near −3.5 and a small ε₂.", "From 1.06 eV to 1.12 eV, ε₁ is negative for one polarisation and positive for another. But to count as hyperbolic it has to be larger in size than ε₂ in both, and no such range is 0.05 eV wide. Within that stretch it comes nearest at 1.10 eV, where ε is 1.7 + 24i across c and −1.7 + 22i along c."]}, "run_times": {"this_property": ["r²SCAN single point with independent-particle optics (16 atoms, 256 k-points, 128-point k-mesh for the optics, 284 bands, k·p interpolation between the k-points): 3.1 min on 4 vCPUs (AMD EPYC)."]}}